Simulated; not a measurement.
{"formula": "Nd3Te4", "space_group": "P222_1", "property": "relaxed structure and ground state", "method": {"name": "PBE0", "program": "our DFT code", "in_general": "The crystal is relaxed with density functional theory in our DFT code, a plane-wave PAW code, using PBE0, a hybrid functional with a quarter of exact exchange, with spin. DFT starts from a learned potential's guess (PET-MAD or PET-OMat) where that lies near the starting structure, and from the starting structure too where the guess goes far. A few collinear magnetic orders are tried wherever a moment survives, and the relaxation keeps the starting symmetry unless such an order lowers it. All this is at 0 K, for perfectly ordered crystals, without zero-point energy, spin–orbit coupling, a Hubbard U or long-range dispersion forces. Here r²SCAN relaxes each crystal first and searches its magnetic orders. PBE0 then relaxes it again on a coarser k-mesh, and its energy is corrected to the usual mesh by the change that r²SCAN shows between the two. In HSE06, where we tested it, that leaves an error of about 2 meV per atom in an insulator, and up to 20 in a metal. Where both functionals give a crystal no moments and a gap of over 0.15 eV, and r²SCAN shows that the coarser mesh displaces its structure, that is corrected in the same way.", "caveats": ["Holding 4f in the core can leave false steps in formation energy against La and Lu, which keep it in the valence. We haven't measured them in PBE0. A frozen 4f shell overstates the lanthanides' contraction. In our r²SCAN tests against measured cells, insulators' volumes were typically 2% too large with Pr or Nd and 1 to 2% too small with Dy to Tm, against 0.5% too large with Y, La or Lu.", "Our PAW files hold the 4f electrons of Nd in the core, as those of a trivalent ion, so its 4f moments and levels are left out unless a method treats that shell by name."]}, "notes": ["Nd is calculated as trivalent, with its 4f electrons held in the core, so their moment and levels are left out. Its PAW file is pslibrary's, regenerated by Quantum ESPRESSO 7.5's atomic code with an added f projector that was set by agreement with VASP.", "Holding 4f in the core can leave false steps in formation energy against La and Lu, which keep it in the valence. We haven't measured them in PBE0. A frozen 4f shell overstates the lanthanides' contraction. In our r²SCAN tests against measured cells, insulators' volumes were typically 2% too large with Pr or Nd and 1 to 2% too small with Dy to Tm, against 0.5% too large with Y, La or Lu.", "PBE0 began from r²SCAN's result, and ran on a coarser k-mesh. Its energy is corrected to the usual mesh by the change that r²SCAN shows between the two, which in a metal leaves it uncertain by 5 to 20 meV per atom."], "values": {"volume_Å3_per_atom": 30.82, "density_g_per_cm3": 7.26, "formation_energy_eV_per_atom": -1.702, "band_gap_eV": 0.0, "magnetic_order_without_4f_moments": "ferromagnetic", "net_spin_moment_without_4f_moments_μB_per_formula_unit": 0.38, "largest_atomic_spin_moment_without_4f_moments_μB": 0.06}, "structure": {"cell": {"a": 9.587, "b": 9.591, "c": 9.386}, "sites": [["Nd", "2a", 0.1055, 0, 0], ["Nd", "2b", 0.3888, 0.5, 0], ["Nd", "2c", 0, 0.6098, 0.25], ["Nd", "2d", 0.5, 0.8936, 0.25], ["Nd", "4e", 0.2491, 0.2477, 0.3749], ["Te", "4e", 0.076, 0.3219, 0.0716], ["Te", "4e", 0.1783, 0.077, 0.6784], ["Te", "4e", 0.3211, 0.4276, 0.6782], ["Te", "4e", 0.4266, 0.1791, 0.0716]], "relaxed_in": "PBE0", "starting_structure": "a measured one from the Crystallography Open Database", "before_relaxation": {"space_group": "I-43d", "cell": {"a": 9.43}, "sites": [["Nd", "12a", 0.375, 0, 0.25], ["Te", "16c", 0.083, 0.083, 0.083]]}}, "measured": ["Measured at an unlisted temperature, in space group I-43d: a = 9.430 Å (Inorganic Materials (USSR) 2, 1506, 1966; COD 1539507). The relaxed volume is 2.9% larger. The relaxed crystal is less symmetric than the measured one: its cell's shape differs by strains of up to 1.4%, and its atoms are displaced by up to 0.19 Å. The measured crystal has half as many atoms in its primitive cell."], "notes_on_the_results": {"notes": ["Relaxed Nd₃Te₄: space group P222_1, which is within 0.1 Å of space group I-42d, 28 atoms in the primitive cell, 30.82 Å³ per atom, 7.26 g/cm³", "The crystal began in space group I-43d with 14 atoms in the primitive cell, and lost some of that symmetry.", "Neighbours: Nd1, Nd2, Nd3, Nd4 and Nd5 have 8 Te at 3.17 to 3.59 Å. Te1, Te2, Te3 and Te4 have 6 Nd at 3.17 to 3.59 Å.", "Formation energy: −1.702 eV per atom, from double hcp Nd (space group P6_3/mmc) and trigonal Te (space group P3_121).", "Magnetism: ferromagnetic, with a net moment of 0.38 μB per formula unit (μ₀M = 0.020 T). The pairs that Te bridges at over 140° are Nd–Te–Nd at 6.34 to 6.75 Å (159 to 164°). The moments within atomic spheres, whose radii are about 0.4 of each atom's shortest bond and so grow with it, are Nd4 0.05, Nd3 0.04, Nd5 0.06, Nd2 0.03, Nd1 0.06 μB. Nd's 4f moment is left out, since its 4f electrons are held in the core. r²SCAN puts a state without moments lower, but this is the lowest that PBE0 reached. Opposed spins weren't tried in PBE0, so they may lie lower.", "r²SCAN had relaxed the crystal to 31.18 Å³ per atom.", "Band gap (PBE0): none, so it is a metal."]}, "run_times": {"this_calculation": ["Our DFT code, r²SCAN single point, 12 runs: from 4 s (14 atoms, 2×2×2 k-mesh) to 38 s (14 atoms, 5×5×5 k-mesh, spin-polarised, light settings) on 4 vCPUs, summing to 4.7 min.", "Our DFT code, r²SCAN single point, 6 runs (spin-polarised): from 10 s (14 atoms, 5×5×5 k-mesh, light settings) to 2.2 min (28 atoms, 108 k-points) on 16 vCPUs, summing to 5.9 min.", "Our DFT code, r²SCAN relaxation (14 atoms, 5×5×5 k-mesh, 5 steps): 9 s on 16 vCPUs (AMD EPYC).", "Our DFT code, r²SCAN+U single point, 2 runs (14 atoms, 3×3×3 k-mesh, spin-polarised): 36 to 97 s each on 4 vCPUs (AMD EPYC).", "Our DFT code, r²SCAN+U search for the lowest filling of the orbitals, 2 runs (spin-polarised, light settings): 44 s (28 atoms, 4 k-points) and 4.5 min (14 atoms, 2×2×2 k-mesh) on 4 vCPUs (AMD EPYC).", "Our DFT code, r²SCAN+U single point, 10 runs: from 10 s (14 atoms, 3×3×3 k-mesh, light settings) to 68 s (14 atoms, 108 k-points, spin-polarised) on 4 vCPUs (AMD EPYC), summing to 5.2 min.", "Our DFT code, r²SCAN+U single point, 6 runs (spin-polarised): from 21 s (28 atoms, 16 k-points, light settings) to 70 s (28 atoms, 54 k-points) on 16 vCPUs, summing to 3.6 min.", "Our DFT code, PBE0 single point (14 atoms, 2×2×2 k-mesh): 40 s on 16 vCPUs (AMD EPYC).", "Our DFT code, PBE0 single point, 2 runs (28 atoms, 4 k-points, spin-polarised): 17 to 22 min each on 32 vCPUs (AMD EPYC).", "Our DFT code, PBE0 relaxation, 2 runs: 2.3 min (14 atoms, 2×2×2 k-mesh, 4 steps) and 57 min (28 atoms, 4 k-points, spin-polarised, 9 steps) on 16 vCPUs.", "Together these used 41 vCPU-hours."]}}